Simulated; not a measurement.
{"formula": "Ir6Al2B", "space_group": "Fm-3m", "property": "optical response and colour of a metal", "method": {"name": "r²SCAN", "program": "dft", "known_error": "In our tests on 21 metals, its reflectance near 633 nm missed the measured one by 4 percentage points in the median, but by 19 to 28 in copper, TiN and AuAl₂, and in an earlier test by 38 in VN."}, "notes": ["The spectrum is that of independent particles, without local fields or spin–orbit coupling. The free electrons' damping isn't calculated, but taken as 0.1 eV. The transitions between bands are smeared by 0.1 eV, and their lifetimes, which would smooth peaks and dips, are left out.", "A reflectance is a flat surface's at normal incidence, and the colour is that of its mirror reflection in daylight. They and ε are means over polarisations. The film is free-standing and has that mean ε, and the sunlight is AM1.5G. The sphere is far smaller than the wavelength, and a value for a range is a mean over photon energy. The dip is the lowest clear local minimum from 390 to 750 nm, and its place is only rough.", "The lowest plasmon is taken as the first energy at which ε₁ rises through zero with an ε₂ under 2, or under 5 if that zero is sharp."], "structure": {"cell": {"a": 7.869}, "sites": [["Ir", "24e", 0.2585, 0, 0], ["Al", "8c", 0.25, 0.25, 0.25], ["B", "4a", 0, 0, 0]], "relaxed_in": "r²SCAN", "starting_structure": "a calculated one from the Alexandria database"}, "values": {"unscreened_plasma_energy_of_free_electrons_eV": 4.56, "lowest_plasmon_eV": null, "interband_onset_eV": null, "reflectance_percent": {"450 nm": 64, "550 nm": 51, "633 nm": 44, "650 nm": 46}, "permittivity_at_633_nm": {"ε1": 9.6, "ε2": 16}, "dip_in_reflectance": {"wavelength_nm": 630, "reflectance_percent": 44}, "interband_ε2": {"0.5 eV": 43, "0.75 eV": 34, "1 eV": 29, "1.25 eV": 26, "1.5 eV": 20, "2 eV": 15, "3 eV": 19, "5 eV": 10}, "colour_CIELAB": {"L*": 77, "a*": -2, "b*": -11, "C*": 11}, "sunlight_absorbed_by_an_opaque_piece_percent": 43, "daylight_through_a_10_nm_film_percent": 19, "absorption_of_a_small_sphere_in_water_um2_per_um3": {"400 to 700 nm": 8.9, "700 to 1350 nm": 5.7}, "mean_interband_ε2_from_800_to_2500_nm": 30}, "ground_state": {"method": "r²SCAN", "program": "dft", "energy_above_hull_meV_per_atom": 87, "magnetic_order": "none"}, "notes_on_the_results": {"notes": ["The mean ε₁ first rises through zero at 1.19 eV, but with an ε₂ of 28 that is too damped to count as a plasmon. The mean ε has no plasmon up to 24 eV.", "Up to 8 eV, the mean ε₂ of the transitions between bands has a local peak of 36 at 2.6 eV. It is already over 1 at 0.3 eV, the lowest energy that is looked at, so no onset is given.", "Between 0.5 and 5 eV, a small sphere of it in water absorbs with its most prominent peak at 1.88 eV, where its cross-section for each volume is 8.3 μm² per μm³ and ε is 7.4 + 17i. By 5 eV that cross-section has risen further, to 48. The sphere's plasmon needs ε₁ near −3.5 and a small ε₂.", "The remaining notes are on the crystal's structure and ground state.", "Spin–orbit coupling takes the ground state's density of states at the Fermi level from 0.45 to 0.56 per eV per atom."]}, "run_times": {"this_property": ["r²SCAN single point with independent-particle optics (9 atoms, 8×8×8 k-mesh, 126 bands, k·p interpolation between the k-points): 51 s on 4 vCPUs (Intel Xeon)."]}}